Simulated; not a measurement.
{"formula": "CsMnO4", "space_group": "Pnma", "property": "large polarons", "method": {"name": "r²SCAN, by Fröhlich's model and Feynman's solution of it, from the band masses, the Born charges and the vibrations at Γ", "program": "dft", "known_error": "In our tests on six simple semiconductors and halides, the electrons' coupling lay within 20% of the value that follows from measurements in five (listed by Devreese, arXiv:cond-mat/0004497) and was half of it in CuCl (whose measured phonon we took from memory), and holes, edges of d or f bands and compounds of Pb, Bi or Po weren't tested."}, "notes": ["Masses are in electron masses, at the polar phonons' energy from each band edge, and α is the Fröhlich coupling. The model leaves out short-range forces, which can trap a carrier whatever its α.", "Here k is in the reciprocal vectors of the cell that is given.", "The remaining notes are on the crystal's structure and ground state.", "The gap in r²SCAN is typically 20 to 30% too narrow, by our tests."], "caution": "Some of these results are doubtful; see the notes after them.", "values": {"electron_frohlich_coupling": null, "electron_polaron_binding_meV": null, "electron_polaron_mass_m_e": null, "hole_frohlich_coupling": null, "hole_polaron_binding_meV": null, "hole_polaron_mass_m_e": null, "mean_longitudinal_polar_phonon_meV": 17}, "structure": {"cell": {"a": 10.042, "b": 5.742, "c": 7.973}, "sites": [["Cs", "4c", 0.1954, 0.25, 0.1483], ["Mn", "4c", 0.04, 0.25, 0.7103], ["O", "4c", 0.126, 0.25, 0.5424], ["O", "4c", 0.3846, 0.25, 0.8312], ["O", "8d", 0.0751, 0.0238, 0.8184]], "relaxed_in": "r²SCAN", "starting_structure": "a measured one from the Crystallography Open Database"}, "ground_state": {"method": "r²SCAN", "program": "dft", "energy_above_hull_meV_per_atom": 0, "magnetic_order": "none"}, "notes_on_the_results": {"notes": ["ε∞ is 2.74 and ε₀ is 5.71, and 1/ε∞ − 1/ε₀, as a mean over directions, is 0.189. The longitudinal polar modes that screen most lie between 8 and 125 meV. One mean stands for them only roughly.", "Electrons, at Γ: the conductivity mass is 3.2, and α uses ⟨√m⟩² = 3.4. Summed over the polar modes, α is 10.74, and with a mean phonon of 17 meV the length √(ħ/2mω) is 8.3 Å. The polaron is bound by 252 meV, and its mass is 810. The polaron's binding and mass are unsure, since so strongly coupled a carrier may well trap itself and hop, which a large polaron's model doesn't describe. None of these numbers for the electrons counts as a value, since in r²SCAN another valley at the zone-boundary point k = (0, 0.5, 0.5), or a flat stretch of the band, lies within 0.05 eV of their edge, and the model leaves that out.", "Holes, at a point near k = (0, 0, 0.33): their bands are flat in some direction, so they have no mass, and the model doesn't apply.", "The lowest vibration at Γ, at 22 cm⁻¹, is too near zero to tell whether the crystal would distort."]}, "run_times": {"this_property": ["r²SCAN DFPT Γ-point phonons, permittivity and Born charges with their ground state (24 atoms, 36 k-points, further k-points of its own for the field's response): 66 s on 16 vCPUs (AMD EPYC).", "r²SCAN single point with band energies, 3 runs (24 atoms, 24 k-points): from 8 s (bands at 17 k-points) to 45 s (bands at 105 k-points) on 16 vCPUs (Intel Xeon), summing to 78 s.", "r²SCAN single point with band energies, 5 runs (24 atoms, 24 k-points): from 25 s (bands at 7 k-points) to 52 s (bands at 11 k-points) on 4 vCPUs (Intel Xeon), summing to 3.0 min.", "Together these used 51 vCPU-minutes."]}}